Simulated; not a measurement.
{"formula": "ErZn2", "space_group": "Imma", "property": "electron–phonon coupling and superconductivity", "method": {"name": "Harmonic phonons and their coupling to the electrons by linear response in r²SCAN, without spin–orbit coupling, and then the isotropic Eliashberg equations, with an assumed μ* of 0.13, the conventional value (arXiv:cond-mat/9604124), which we take at the phonons' root mean square energy", "program": "our DFT code", "known_error": "In our tests on 39 superconductors it gave 0.3 to 5.5 times the measured transition temperature, and typically 1.3 times, on 20 its λ was typically 1.5 times the value inferred from experiment, and a few metals that hardly superconduct, or don't, got transitions of up to 12 K, but no crystal in those tests has 4f moments."}, "notes": ["The mesh of phonons stands for a supercell 12 Å wide. The electrons' smearing of 0.4 eV, with which the phonons were calculated, can hide a weak charge-density wave. For the sums over the Fermi surface, the phonons and their coupling were interpolated onto a much denser mesh.", "The 4f moments of Er, which would break the pairs and could remove any transition, are left out.", "Our own script gets the gap at 0 K, which is Δ and not 2Δ, from the isotropic transition by Mitrović's fit, the coherence length from that gap, and the penetration depth from λ and the plasma energy, as means over directions for a crystal without defects.", "The remaining notes are on the crystal's structure and ground state.", "Er is calculated as trivalent, with its 4f electrons held in the core, so their moment and levels are left out. Its PAW file is pslibrary's, regenerated with an added f projector that was set by agreement with VASP."], "caution": "Some of these results are doubtful; see the notes after them.", "values": {"electron_phonon_coupling_lambda": 0.43, "lambda_by_the_element_that_moves": {"Er": 0.2, "Zn": 0.22}, "three_lowest_branches_share_of_lambda_percent": 29, "most_strongly_coupled_share_of_the_zone_that_gives_half_of_lambda_percent": 45, "superconducting_temperature_without_4f_moments_K": 0.34, "superconducting_temperature_at_other_mu_star_without_4f_moments_K": {"0.10": 0.72, "0.16": 0.13}, "superconducting_temperature_anisotropic_without_4f_moments_K": 0.35, "superconducting_temperature_by_mcmillans_formula_without_4f_moments_K": 0.39, "superconducting_temperature_by_allen_and_dynes_formula_without_4f_moments_K": 0.39, "superconducting_gap_without_4f_moments_meV": 0.052, "london_penetration_depth_without_4f_moments_nm": 54, "coherence_length_without_4f_moments_nm": 1500, "sommerfeld_coefficient_with_phonon_enhancement_mJ_per_K2_per_mol_of_formula_units": 4.7, "states_of_both_spins_at_fermi_level_per_eV_per_atom": 0.47, "plasma_energy_eV": 4.4, "root_mean_square_fermi_speed_1e6_m_per_s": 0.55, "coupling_weighted_logarithmic_mean_phonon_energy_meV": 11, "coupling_weighted_root_mean_square_phonon_energy_meV": 13, "lambda_times_mean_square_phonon_energy_meV2": 76, "phonon_energy_below_which_half_of_lambda_lies_meV": 12, "highest_phonon_energy_meV": 26}, "structure": {"cell": {"a": 4.389, "b": 6.957, "c": 7.489}, "sites": [["Er", "4e", 0, 0.25, 0.0277], ["Zn", "8h", 0, 0.0415, 0.666]], "relaxed_in": "r²SCAN", "starting_structure": "a calculated one from the Materials Project"}, "ground_state": {"method": "r²SCAN", "program": "our DFT code", "energy_above_hull_meV_per_atom": 0, "magnetic_order_without_4f_moments": "none"}, "notes_on_the_results": {"notes": ["The anisotropic transition temperature is from equations that let the gap vary over the Fermi surface, and follow the density of states away from the Fermi level. At a quarter of that temperature, the middle 90% of the states at the Fermi level have gaps of 0.045 to 0.063 meV, a spread of 34% of their mean. With a transition under 1 K, that spread is unsure, and isn't among the values.", "With an eighth of the points on the mesh for the Fermi surface, λ comes out within 1%, and the transition within 0.1 K. The full mesh's density of states is within 3% of the converged one. The phonons' own mesh wasn't refined. At q = (0, 0.5, 0.5) and q = (0.5, 0, 0.5) in the reciprocal axes of the cell that is given, where a distortion would double the primitive cell, the phonons are merely interpolated, so an instability there could be missed.", "The remaining notes are on the crystal's structure and ground state.", "Learned potentials relaxed some other structures of this formula and put them higher, and DFT didn't calculate them, so one may still be lower."]}, "run_times": {"this_property": ["Our DFT code, r²SCAN single point, 2 runs (6 atoms): 5 s (96 k-points) and 12 s (768 k-points) on 4 vCPUs (AMD EPYC).", "Our DFT code, r²SCAN relaxation (6 atoms, 360 k-points, 4 steps): 11 s on 4 vCPUs (AMD EPYC).", "Our DFT code, r²SCAN DFPT electron–phonon coupling with its ground state, Boltzmann resistivity and Eliashberg equations (6 atoms, 432 k-points, 16-point q-mesh, 8,192-point fine k- and q-mesh): 31 min on 60 vCPUs (Intel Xeon).", "Together these used 31 vCPU-hours."]}}